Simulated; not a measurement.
{"material": "amorphous SiO₂/largely crystalline HfO₂ with an oxide layer of 50% Gd and 50% Y", "family": "dipole layers between amorphous silica and largely crystalline hafnia", "design": {"dopant": "Y", "codopant": "Gd", "share": 50}, "added_cations_1e14_per_cm2": {"Gd": 3.63, "Y": 3.63}, "method": "Learned potentials made this structure. NEP89 quenched the two films, and PET-MAD relaxed them, and then, with every mass set to 25 u, melted the middle of the stack at 5000 K, held it at 3200 K for 4.5 ps, cooled it to 1400 K in 9 ps and then to 100 K, and relaxed it. r²SCAN in VASP at 420 eV (PAW, Γ point, dipole correction) then relaxed it for up to 12 steps, towards 0.12 eV/Å. Atoms tagged 0 stayed where the potentials put them, and those tagged 2 moved as one body. A threshold shift is the vacuum step of a blank, which is the same stack with a layer of HfO₂, less this stack's. The learned potential is poor for open 4f shells, so it melted Y in place of Gd, and only the DFT relaxation tells the two apart. There Gd is trivalent, with its 4f electrons held in the core, so their levels are left out of the gap. Our DFT code has no PAW file of Eu, Gd or Yb with 4f in the core, so VASP calculated these cells. The undoped ones are our DFT code's.", "check_against_measurements": "This method missed its check: for six elements, differences between mean shifts were 0.32 V off, where 0.25 was allowed and predicting no change gives 0.44. That supports a large change's direction, and not its size. The other quantities are unchecked. Measured with Gd alone, in other stacks: about −0.35 V from a cap of unknown dose, though +0.11 V without the gate's silicon overlayer (Caraveo-Frescas et al., Applied Physics Letters, 2012). Measured with Y alone, in other stacks: −0.14 V for 0.1 nm of its oxide, and −0.22 V for 0.7 nm (Zheng et al., IEEE Transactions on Electron Devices, 2022).", "limits": "There is no silicon channel, gate metal or fixed charge, and the layer was put at the interface by hand. The potentials have no explicit long-range electrostatics. PET-MAD's energies favour large dipoles more than r²SCAN's do, so it probably exaggerates differences between layers. The slab's free faces can set its gap. The melt's height is fixed by an assumed volume for each oxide, which the added thickness mostly repeats.", "note": "This is one small glass. Its step scatters from glass to glass by 0.6 to 1.2 V, depending on the layer, so only the mean of many is a prediction. A state's shares are of its weight inside VASP's PAW spheres, and another division would give other shares.", "zero_of_the_shifts": "The blank only adds HfO₂ to HfO₂, which should shift nothing, yet its vacuum step lies 0.26 ± 0.05 V from that of the stack with no layer, for an unknown cause. So the zero of these shifts is unsure by about that much, and those from the blank were mostly more negative than the measured ones.", "threshold_shift_of_all_cells_V": {"mean": -0.5, "standard_error": 0.072, "cells": 128, "mean_from_the_stack_with_no_layer": -0.236}, "r2SCAN": {"vacuum_step_hafnia_less_silica_eV": -0.404, "slab_gap_eV": 4.187, "highest_filled_state_shares": {"Si": 0.0, "O": 0.95, "Hf": 0.05, "Gd": 0.0, "Y": 0.0}, "lowest_empty_state_shares": {"Si": 0.09, "O": 0.33, "Hf": 0.27, "Gd": 0.2, "Y": 0.11}, "threshold_shift_V": -1.197, "largest_force_left_eV_per_angstrom": 0.21, "dopants": {"Gd": {"effective_coordination_number": 5.27, "oxygen_bond_angstrom": 2.262, "share_of_its_oxygens_on_Si": 0.16, "share_of_its_oxygens_on_Hf": 0.84}, "Y": {"effective_coordination_number": 5.04, "oxygen_bond_angstrom": 2.242, "share_of_its_oxygens_on_Si": 0.24, "share_of_its_oxygens_on_Hf": 0.82}}, "Si_O_Si_bridges": 44, "oxygens_on_one_Si": 8, "O_O_bonds": 0}, "structure_from_the_learned_potentials": {"cell_angstrom": [10.5, 10.5, 29.0], "elements": "Si Si Si Si O Si O O O O O O O O Si O Si O O O O Si Si O Si O Si Si O Si O Si O O Si O O Si Si O Si O O O Si O Si O O O O O O O O Si O O O Si O O O O O O Si O O O Si O O O O Hf Hf Hf O O Hf O Hf O Hf O O Hf O O Hf Hf O O Hf Hf O O Hf Hf O O O O Hf O O Hf O Hf O O Hf O O O O O O O Hf O O O O Hf Hf O O O O O Hf Hf O O O O O O O O Hf Hf O Gd O Gd O Y Gd Y O Y O O O O O O Y Gd O O", "tags": "10110101010010101001100110010000001010010001110011011111001011010101111012222222211112211112212111111122111221212121221211121121221112221212222211111111111111111111", "positions_angstrom": [[5.672, 1.235, 10.862], [0.029, 0.477, 6.144], [3.296, 2.69, 12.011], [1.343, 0.955, 9.699], [0.359, 4.674, 5.505], [10.151, 3.548, 10.458], [9.82, 3.483, 7.527], [9.706, 1.018, 12.16], [0.684, 6.24, 7.715], [7.076, 0.801, 11.589], [0.181, 1.954, 5.493], [3.672, 9.9, 7.796], [10.147, 7.341, 10.239], [10.15, 7.222, 5.516], [4.732, 3.716, 9.474], [7.643, 7.976, 5.594], [10.308, 6.126, 9.122], [6.54, 6.491, 7.392], [8.519, 3.264, 5.224], [5.209, 0.03, 9.876], [0.734, 9.587, 16.279], [5.299, 6.483, 8.404], [2.772, 0.63, 7.195], [8.372, 10.317, 15.635], [8.552, 0.135, 11.383], [7.267, 3.893, 7.446], [9.726, 9.904, 8.665], [6.202, 6.97, 16.825], [4.418, 3.445, 7.895], [9.18, 8.419, 6.02], [9.658, 9.838, 5.345], [4.358, 3.107, 6.325], [4.987, 6.878, 5.313], [2.139, 1.494, 8.423], [0.027, 2.298, 12.801], [1.559, 10.446, 6.353], [3.288, 8.837, 10.446], [0.732, 6.16, 6.085], [6.57, 6.749, 5.804], [5.211, 7.998, 9.005], [3.713, 6.039, 5.976], [9.44, 8.628, 7.64], [3.912, 6.239, 7.58], [5.827, 2.61, 9.986], [4.31, 9.326, 9.245], [0.99, 8.857, 11.879], [8.556, 4.02, 8.401], [9.779, 0.637, 7.589], [4.518, 1.575, 11.982], [10.314, 2.463, 14.367], [2.232, 6.563, 5.583], [0.426, 2.186, 10.099], [5.317, 5.259, 9.51], [9.761, 7.182, 13.095], [8.652, 3.314, 9.838], [10.093, 8.009, 11.786], [7.074, 5.351, 5.153], [8.817, 5.601, 8.724], [9.997, 3.631, 12.053], [9.993, 3.36, 5.916], [0.445, 4.851, 9.933], [2.264, 0.58, 10.967], [3.708, 4.437, 5.628], [0.677, 9.995, 9.367], [3.584, 1.677, 6.236], [1.856, 1.247, 15.375], [7.146, 3.866, 5.822], [3.47, 3.487, 10.565], [2.41, 8.075, 17.929], [8.654, 10.351, 9.778], [2.421, 9.576, 11.637], [5.812, 2.971, 5.591], [0.767, 0.227, 20.173], [0.812, 6.609, 23.794], [7.815, 6.608, 23.787], [4.315, 10.49, 22.316], [6.064, 2.654, 23.417], [7.814, 10.492, 22.318], [6.064, 4.125, 22.024], [9.567, 6.653, 21.831], [9.564, 2.654, 23.423], [6.318, 8.207, 17.924], [2.56, 6.919, 19.759], [7.873, 2.694, 19.82], [0.807, 9.398, 18.417], [6.066, 6.652, 21.831], [9.565, 4.125, 22.033], [5.188, 4.184, 14.513], [9.513, 8.26, 18.182], [5.558, 5.911, 13.704], [7.917, 9.488, 18.572], [7.815, 5.24, 22.314], [7.81, 3.802, 23.844], [4.291, 2.75, 19.951], [0.815, 5.242, 22.319], [6.08, 6.864, 19.789], [0.802, 2.79, 19.892], [7.801, 0.212, 20.169], [0.811, 4.244, 18.347], [2.535, 1.602, 19.69], [6.301, 0.319, 17.966], [4.466, 5.415, 20.13], [2.561, 1.405, 21.834], [2.563, 9.378, 22.033], [9.629, 1.662, 19.713], [1.12, 4.72, 16.314], [3.146, 9.711, 13.073], [0.812, 10.492, 22.32], [6.066, 1.402, 21.834], [2.422, 9.841, 15.137], [2.561, 6.656, 21.836], [4.76, 7.145, 16.147], [4.314, 5.24, 22.315], [9.582, 0.269, 18.213], [4.316, 6.607, 23.789], [4.348, 7.951, 19.785], [9.564, 9.376, 22.028], [4.315, 3.8, 23.842], [4.391, 0.273, 20.086], [6.065, 9.374, 22.027], [6.063, 1.634, 19.634], [2.581, 7.826, 14.752], [7.755, 5.508, 20.127], [0.814, 1.359, 23.794], [2.412, 0.225, 18.236], [9.572, 6.848, 19.709], [2.564, 2.654, 23.42], [7.477, 6.909, 15.887], [7.813, 9.05, 23.844], [0.811, 9.052, 23.845], [9.661, 5.498, 18.233], [0.832, 5.491, 20.161], [4.259, 4.102, 18.457], [2.563, 7.904, 23.421], [4.315, 9.049, 23.843], [0.815, 3.802, 23.847], [6.247, 2.575, 14.862], [7.815, 1.359, 23.793], [0.836, 8.015, 19.948], [4.314, 1.358, 23.788], [2.564, 4.126, 22.03], [9.564, 1.405, 21.837], [6.065, 7.902, 23.417], [9.563, 7.903, 23.417], [3.914, 4.407, 16.013], [10.105, 1.053, 16.145], [9.771, 2.831, 17.799], [7.886, 4.189, 18.273], [5.946, 3.048, 18.07], [6.262, 0.501, 15.505], [2.56, 6.432, 16.344], [2.005, 3.28, 15.017], [2.581, 2.975, 18.086], [8.35, 8.359, 14.47], [4.22, 10.002, 15.916], [6.065, 5.72, 17.926], [1.725, 2.414, 12.592], [3.674, 3.617, 13.318], [8.809, 9.136, 11.985], [6.392, 9.184, 14.14], [4.277, 9.526, 18.203], [4.708, 7.872, 14.019], [2.64, 5.501, 18.344], [7.772, 8.045, 20.006]]}, "structure_after_r2SCAN": {"cell_angstrom": [10.5, 10.5, 29.0], "elements": "Si Si Si Si O Si O O O O O O O O Si O Si O O O O Si Si O Si O Si Si O Si O Si O O Si O O Si Si O Si O O O Si O Si O O O O O O O O Si O O O Si O O O O O O Si O O O Si O O O O Hf Hf Hf O O Hf O Hf O Hf O O Hf O O Hf Hf O O Hf Hf O O Hf Hf O O O O Hf O O Hf O Hf O O Hf O O O O O O O Hf O O O O Hf Hf O O O O O Hf Hf O O O O O O O O Hf Hf O Gd O Gd O Y Gd Y O Y O O O O O O Y Gd O O", "tags": "10110101010010101001100110010000001010010001110011011111001011010101111012222222211112211112212111111122111221212121221211121121221112221212222211111111111111111111", "positions_angstrom": [[5.774, 1.158, 10.792], [0.029, 0.477, 6.144], [3.383, 2.566, 11.963], [1.369, 0.936, 9.713], [0.359, 4.674, 5.505], [10.157, 3.509, 10.52], [9.82, 3.483, 7.527], [9.795, 0.927, 12.106], [0.684, 6.24, 7.715], [7.14, 0.688, 11.572], [0.181, 1.954, 5.493], [3.672, 9.9, 7.796], [10.253, 7.377, 10.111], [10.15, 7.222, 5.516], [4.793, 3.684, 9.467], [7.643, 7.976, 5.594], [10.326, 6.092, 9.108], [6.54, 6.491, 7.392], [8.519, 3.264, 5.224], [5.292, -0.031, 9.802], [1.145, 8.821, 15.906], [5.299, 6.483, 8.404], [2.772, 0.63, 7.195], [8.688, 9.492, 15.806], [8.635, 0.041, 11.368], [7.267, 3.893, 7.446], [9.726, 9.904, 8.665], [6.634, 6.215, 16.448], [4.418, 3.445, 7.895], [9.18, 8.419, 6.02], [9.658, 9.838, 5.345], [4.358, 3.107, 6.325], [4.987, 6.878, 5.313], [2.139, 1.494, 8.423], [0.166, 2.165, 12.825], [1.559, 10.446, 6.353], [3.283, 8.741, 10.254], [0.732, 6.16, 6.085], [6.57, 6.749, 5.804], [5.291, 7.993, 8.976], [3.713, 6.039, 5.976], [9.44, 8.628, 7.64], [3.912, 6.239, 7.58], [5.899, 2.556, 9.931], [4.361, 9.302, 9.174], [1.124, 8.794, 11.85], [8.556, 4.02, 8.401], [9.779, 0.637, 7.589], [4.597, 1.449, 11.882], [10.512, 2.09, 14.392], [2.232, 6.563, 5.583], [0.464, 2.176, 10.109], [5.341, 5.246, 9.5], [10.009, 6.933, 12.851], [8.671, 3.315, 9.849], [10.238, 7.956, 11.666], [7.074, 5.351, 5.153], [8.817, 5.601, 8.724], [10.062, 3.508, 12.125], [9.993, 3.36, 5.916], [0.413, 4.834, 9.979], [2.355, 0.493, 10.914], [3.708, 4.437, 5.628], [0.669, 9.997, 9.374], [3.584, 1.677, 6.236], [2.095, 0.52, 14.897], [7.146, 3.866, 5.822], [3.553, 3.442, 10.565], [2.927, 7.386, 17.544], [8.632, 10.327, 9.746], [2.556, 9.458, 11.521], [5.812, 2.971, 5.591], [1.338, -0.487, 19.777], [1.345, 5.879, 23.365], [8.348, 5.879, 23.358], [4.848, 9.76, 21.887], [6.597, 1.925, 22.988], [8.347, 9.762, 21.889], [6.597, 3.395, 21.595], [10.1, 5.924, 21.402], [10.096, 1.924, 22.994], [6.837, 7.516, 17.431], [3.084, 6.207, 19.371], [8.387, 1.984, 19.395], [1.309, 8.687, 18.044], [6.598, 5.923, 21.402], [10.098, 3.395, 21.604], [5.666, 3.6, 14.222], [10.024, 7.568, 17.746], [6.01, 5.235, 13.245], [8.434, 8.848, 18.066], [8.348, 4.51, 21.885], [8.343, 3.072, 23.415], [4.747, 2.028, 19.488], [1.348, 4.512, 21.89], [6.606, 6.174, 19.402], [1.362, 2.085, 19.502], [8.318, -0.49, 19.732], [1.32, 3.591, 18.027], [3.04, 0.874, 19.265], [6.718, -0.366, 17.63], [4.973, 4.7, 19.743], [3.094, 0.676, 21.405], [3.096, 8.648, 21.604], [10.149, 0.981, 19.346], [1.585, 4.118, 16.005], [3.447, 9.428, 12.842], [1.345, 9.762, 21.891], [6.599, 0.672, 21.405], [2.849, 9.186, 14.839], [3.094, 5.926, 21.407], [5.238, 6.456, 15.696], [4.847, 4.511, 21.886], [10.156, -0.428, 17.91], [4.849, 5.877, 23.36], [4.875, 7.228, 19.366], [10.096, 8.647, 21.599], [4.848, 3.07, 23.413], [4.867, -0.438, 19.695], [6.598, 8.644, 21.598], [6.56, 0.943, 19.244], [3.101, 7.231, 14.288], [8.276, 4.815, 19.709], [1.347, 0.63, 23.365], [2.896, -0.473, 17.775], [10.054, 6.182, 19.303], [3.097, 1.924, 22.991], [7.914, 5.897, 15.549], [8.346, 8.321, 23.415], [1.344, 8.322, 23.416], [10.197, 4.828, 17.861], [1.362, 4.786, 19.773], [4.77, 3.428, 18.041], [3.096, 7.174, 22.992], [4.848, 8.319, 23.414], [1.347, 3.072, 23.418], [6.559, 1.882, 14.474], [8.347, 0.629, 23.364], [1.342, 7.293, 19.532], [4.846, 0.628, 23.36], [3.097, 3.397, 21.602], [10.097, 0.675, 21.408], [6.598, 7.173, 22.988], [10.096, 7.173, 22.988], [4.537, 3.769, 15.839], [10.513, 0.374, 15.834], [10.306, 2.142, 17.467], [8.398, 3.503, 17.835], [6.446, 2.341, 17.68], [6.654, -0.178, 15.241], [3.036, 5.809, 15.932], [2.632, 2.533, 15.133], [3.047, 2.266, 17.541], [8.841, 7.609, 14.543], [4.667, 9.393, 15.578], [6.458, 5.026, 17.592], [1.838, 2.307, 12.53], [3.877, 3.333, 13.325], [8.977, 9.034, 11.886], [6.939, 8.472, 13.992], [4.786, 8.823, 17.835], [5.231, 7.227, 13.559], [3.144, 4.799, 17.974], [8.271, 7.357, 19.511]]}, "run_times": ["melt and quench of 2 cells with the learned potential PET-MAD, 64 runs (164 atoms): 1,919 to 4,267 s each on 4 vCPUs (AMD EPYC, Intel Xeon).", "r²SCAN relaxation in VASP, 128 runs (164 atoms): 941 to 3,904 s each on 16 vCPUs (AMD EPYC, Intel Xeon).", "HSE06 single point in VASP, 4 runs (164 atoms): 1,253 to 2,311 s each on 16 vCPUs (AMD EPYC, Intel Xeon)."]}